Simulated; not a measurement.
{"conductor": "Ru (hcp)", "grain_boundary": "asymmetric 86° boundary (8 -9 1 5)/(4 -3 -1 -15)", "guest": "O", "series": ["O at the asymmetric 86° boundary (8 -9 1 5)/(4 -3 -1 -15) of Ru (hcp)", "3.86 guests per nm² at the asymmetric 86° boundary (8 -9 1 5)/(4 -3 -1 -15) of Ru (hcp)"], "method_of_the_energies": "Plane-wave PAW DFT in our DFT code, at 0 K, without vibrations or spin–orbit coupling. The periodic cell has 240 atoms, and two boundaries about 16 Å apart, which an inversion makes alike. r²SCAN relaxed its atoms (to 0.015 eV/Å, on a coarser mesh, and without the program's test for saddles) and its third vector. The energies are single points on a mesh of 20 k-points in the whole zone, in a single layer along the normal, with a Gaussian smearing of 0.15 eV extrapolated to none, and with the search for lower electronic states on. Those in PBEsol and RPBE are on r²SCAN's structures, scaled evenly to each method's own bulk volume. The plane waves fade out smoothly around 540 eV in r²SCAN, 510 eV in PBEsol and 510 eV in RPBE. The segregation energy is the mean cost of moving a guest to the boundary from the perfect crystal, so a negative one favours the boundary. In the perfect crystal the guest has the lowest of 3 forms that r²SCAN relaxed, in holes that a learned potential proposed or in an atom's place. That cell is fixed, and has 144 sites and 66 k-points. Any of the host's atoms that are gained or lost count at the bulk's energy. The clean boundary has the same cutoffs and k-points.", "method_of_the_resistance": "Landauer transmission at zero bias between two semi-infinite perfect crystals, from plane-wave PAW DFT in our DFT code, in r²SCAN, PBEsol and LAK (the meta-GGA of Lebeda, Aschebrock and Kümmel), all on one structure. The junction's potential comes from a slab of 353 atoms, with about 15 Å or more of each crystal, k-points that span 38 Å or more, a Gaussian smearing of 0.1 eV and no search for lower electronic states. Each crystal's potential comes from a bulk run of its own. The plane waves fade out smoothly around 540 eV in r²SCAN, 510 eV in PBEsol and 570 eV in LAK. The conductance per area, G, is averaged over the electrons' energies at 300 K, with the atoms at rest, and is summed over 52 inequivalent k-points in r²SCAN, on a fixed mesh of 10×10. With G₁ and G₂ the perfect crystals' ballistic conductances, the specific resistance is 1/G − (1/G₁ + 1/G₂)/2, a formula that takes the arriving electrons' directions to be randomised. 1 fΩ m² is 10⁻¹⁵ Ω m². The junction is one boundary of the periodic cell, cut midway to the next on each side, and not relaxed again. The program's second, refined self-consistent run was left out.", "structure_found_by": "The clean boundary is the lowest that r²SCAN relaxed after a search on learned potentials. Each of its repeats was given 4 guests. 2 independent searches, and one more from their best, made 6,017 trials on the learned NEP89 and PET-MAD-XS, many with annealing, that varied the guests' places and the host's atoms. The learned PET-MAD ranked the best, and another learned potential annealed the lowest again. r²SCAN relaxed 12 candidates, and this is the lowest that ended soundly, as the relaxation's mesh ranked them. No larger repeat was tried, and the search kept the boundary to a layer about 10 Å thick. The host could rebuild, so the added resistance includes any change of the host's own form, and the segregation energy any gain that the clean boundary's search had missed.", "tests": "For three lone O and C atoms at such boundaries in Ru and Cu, finer meshes at the boundary changed the segregation energy by at most 0.025 eV (2.5%). A finer sum over k-points, with 15 Å of each crystal in place of 11, changed the added resistance by at most 3% of itself. Thicker grains weren't tested with a guest. Without one, grains about 1.7 times as thick changed the resistance by 7% in MoSi2, by 4% in Cu and by under 2% in seven other conductors. On 15 ordered grain boundaries in 11 conductors, 25 Å of each crystal in the slab changed the resistance by at most 0.5%. As a second code, SIESTA with TBtrans repeated 21 of our smaller general boundaries and faults in PBEsol, on the same structures and by the same formula. Of those, 9 had guests, and all were drawn at random. Our DFT code's whole resistance differed from SIESTA's by a median 0.9%, and by at most 19%.", "lab_check": "We found no usable measurement of what a known amount of an impurity adds to a boundary's resistance. On elemental metals' clean boundaries this method missed its lab check, as in earlier studies, since real polycrystals resisted up to several times as much. These energies haven't been compared with measurements.", "geometry": {"chosen": "At random, from the boundaries with unlike planes on the two sides that fit a small periodic cell, are turned by over 15° and lie over 10° from a symmetric one. It stands for a general boundary, but isn't a draw from a real film's.", "lower grain": {"plane": "(8 -9 1 5)", "along_x": "[0 -1 1 -2]"}, "upper grain": {"plane": "(4 -3 -1 -15)", "along_x": "[-2 -5 7 0]"}, "disorientation_deg": 86, "that_smallest_equivalent_rotation's_axis_from_the_boundary's_normal_deg": 52, "largest_strain_of_either_grain_in_the_plane_percent": 0.14, "r²SCAN_lattice_constants_A": [2.704, 2.704, 4.262]}, "doubts": ["Some of these results are doubtful; see the notes after them."], "guests_per_nm2": 3.86, "segregation_energy_eV": {"r²SCAN": -2.8, "PBEsol": -2.88, "RPBE": -2.65}, "resistance": {"r²SCAN": {"specific_resistance_fOhm_m2": 0.903, "conductance_per_fOhm_m2": 0.6611, "perfect_crystal's_ballistic_conductance_per_fOhm_m2": {"lower grain": 1.53, "upper grain": 1.76}, "percent_of_channels_reflected": {"lower grain": 56.9, "upper grain": 62.5}, "percent_that_must_reflect_for_want_of_a_channel_at_the_same_wavevector_of_this_cell": {"lower grain": 0.0, "upper grain": 13.0}, "change_in_the_resistance_on_every_other_k_point_percent": 0.3}, "PBEsol": {"specific_resistance_fOhm_m2": 0.895, "conductance_per_fOhm_m2": 0.6632, "perfect_crystal's_ballistic_conductance_per_fOhm_m2": {"lower grain": 1.53, "upper grain": 1.75}, "percent_of_channels_reflected": {"lower grain": 56.6, "upper grain": 62.2}, "percent_that_must_reflect_for_want_of_a_channel_at_the_same_wavevector_of_this_cell": {"lower grain": 0.0, "upper grain": 13.0}, "change_in_the_resistance_on_every_other_k_point_percent": 0.3}, "LAK": {"specific_resistance_fOhm_m2": 0.92, "conductance_per_fOhm_m2": 0.6544, "perfect_crystal's_ballistic_conductance_per_fOhm_m2": {"lower grain": 1.54, "upper grain": 1.77}, "percent_of_channels_reflected": {"lower grain": 57.4, "upper grain": 63.0}, "percent_that_must_reflect_for_want_of_a_channel_at_the_same_wavevector_of_this_cell": {"lower grain": 0.0, "upper grain": 13.0}, "change_in_the_resistance_on_every_other_k_point_percent": 0.5}}, "its_range_across_methods_as_percent_of_their_mean": 2.7, "resistivity_that_one_such_boundary_across_a_line_every_10_nm_would_add_uOhm_cm": {"r²SCAN": 9.03, "PBEsol": 8.95, "LAK": 9.2}, "the_clean_boundary": {"r²SCAN_energy_J_m2": 2.27, "specific_resistance_fOhm_m2": {"r²SCAN": 0.814, "PBEsol": 0.816, "LAK": 0.822}}, "added_resistance": {"fOhm_m2": {"r²SCAN": 0.089, "PBEsol": 0.08, "LAK": 0.098}, "as_percent_of_the_clean": {"r²SCAN": 10.9, "PBEsol": 9.8, "LAK": 11.9}, "agreement": "Every method has the resistance rise.", "fOhm_m2_on_every_other_k_point": {"r²SCAN": 0.086, "PBEsol": 0.077, "LAK": 0.095}}, "the_boundary": {"about": "In r²SCAN, against the perfect crystal with as many atoms. An atom is disturbed if its dozen or so nearest neighbours lie, as a root mean square, over 0.26 Å from their places on either side. Those counts, the distances and the holes are of the host's atoms alone. A guest's neighbours reach to 1.25 times its shortest bond to another element, allowing for the atoms' sizes.", "guests": [{"height_over_the_boundary's_plane_A": -0.4, "neighbours_A": [["Ru", 2.02], ["Ru", 2.03], ["Ru", 2.03], ["Ru", 2.04]], "Voronoi_volume_A3": 11.5, "Bader_charge_e": -0.98}, {"height_over_the_boundary's_plane_A": 0.8, "neighbours_A": [["Ru", 1.97], ["Ru", 2.0], ["Ru", 2.09], ["Ru", 2.12]], "Voronoi_volume_A3": 11.7, "Bader_charge_e": -0.98}, {"height_over_the_boundary's_plane_A": 0.0, "neighbours_A": [["Ru", 2.0], ["Ru", 2.04], ["Ru", 2.06], ["Ru", 2.07]], "Voronoi_volume_A3": 12.1, "Bader_charge_e": -0.98}, {"height_over_the_boundary's_plane_A": -0.2, "neighbours_A": [["Ru", 2.03], ["Ru", 2.07], ["Ru", 2.07], ["Ru", 2.08]], "Voronoi_volume_A3": 11.9, "Bader_charge_e": -0.98}], "the_guest_in_the_bulk": {"sort": "an added atom", "neighbours_A": [["Ru", 1.88], ["Ru", 1.91], ["Ru", 1.91], ["Ru", 1.91]], "Voronoi_volume_A3": 9.9, "Bader_charge_e": -0.98}, "with_the_guests": {"repeat's_area_A2": 103.6, "excess_volume_A3_per_A2": 0.55, "disturbed_atoms_per_nm2": 35.7, "thickness_of_their_layer_A": 5.5, "change_in_pairs_within_3.24_A_per_nm2": {"Ru–Ru": -26.1}, "shortest_distances_A": {"Ru–Ru": {"here": 2.41, "in_the_bulk": 2.64}}, "roomiest_hole's_distance_to_its_atoms_A": {"here": 2.29, "in_the_bulk": 1.89}}, "clean": {"repeat's_area_A2": 103.6, "excess_volume_A3_per_A2": 0.33, "disturbed_atoms_per_nm2": 38.6, "thickness_of_their_layer_A": 6.7, "change_in_pairs_within_3.24_A_per_nm2": {"Ru–Ru": -19.3}, "shortest_distances_A": {"Ru–Ru": {"here": 2.38, "in_the_bulk": 2.64}}, "roomiest_hole's_distance_to_its_atoms_A": {"here": 2.19, "in_the_bulk": 1.89}}}, "structure": {"repeat_in_the_plane_A": [[9.7382, 0.0, 0.0], [0.3638, 10.6345, 0.0]], "lower_crystal": {"fills_the_heights_below_A": -0.13, "vectors_A": [[9.7382, 0.0, 0.0], [0.3638, 10.6345, 0.0], [1.1266, -2.4437, 0.2608]], "atoms_A": [["Ru", 5.617, 1.09, -0.022], ["Ru", 4.123, 0.629, 2.108]]}, "atoms_between_A": [["Ru", 5.617, 1.087, -0.021], ["Ru", 4.485, 9.548, 0.021], ["Ru", 7.109, 9.278, 0.229], ["Ru", 5.609, 7.104, 0.282], ["Ru", 8.232, 6.83, 0.494], ["Ru", 6.74, 4.656, 0.545], ["Ru", 9.362, 4.393, 0.751], ["Ru", 7.865, 2.212, 0.803], ["Ru", 0.75, 1.953, 1.015], ["Ru", 9.352, 10.407, 1.063], ["Ru", 2.231, 10.137, 1.284], ["Ru", 0.739, 7.963, 1.331], ["Ru", 3.357, 7.702, 1.537], ["Ru", 1.869, 5.522, 1.59], ["Ru", 4.49, 5.246, 1.808], ["Ru", 3.008, 3.073, 1.85], ["Ru", 5.618, 2.808, 2.06], ["Ru", 4.124, 0.631, 2.113], ["Ru", 6.745, 0.363, 2.326], ["Ru", 5.607, 8.823, 2.354], ["Ru", 8.233, 8.555, 2.58], ["Ru", 6.734, 6.371, 2.612], ["Ru", 9.353, 6.108, 2.841], ["Ru", 7.871, 3.924, 2.873], ["Ru", 0.761, 3.668, 3.111], ["Ru", 9.007, 1.483, 3.135], ["Ru", 1.9, 1.231, 3.383], ["Ru", 0.742, 9.672, 3.437], ["Ru", 3.377, 9.417, 3.659], ["Ru", 1.864, 7.234, 3.7], ["Ru", 4.496, 6.984, 3.854], ["Ru", 3.011, 4.827, 3.968], ["Ru", 5.616, 4.541, 4.149], ["Ru", 4.129, 2.36, 4.214], ["Ru", 6.737, 2.032, 4.425], ["Ru", 5.618, 10.521, 4.484], ["Ru", 8.238, 10.262, 4.669], ["Ru", 6.737, 8.119, 4.711], ["Ru", 9.346, 7.849, 4.946], ["Ru", 7.865, 5.647, 4.976], ["Ru", 9.005, 3.235, 5.206], ["Ru", 0.754, 5.374, 5.21], ["Ru", 1.893, 2.973, 5.395], ["Ru", 0.382, 0.816, 5.503], ["Ru", 2.96, 0.48, 5.659], ["Ru", 1.844, 8.984, 5.81], ["Ru", 4.466, 8.651, 5.931], ["Ru", 2.964, 6.517, 6.028], ["Ru", 5.529, 6.3, 6.187], ["Ru", 4.129, 4.087, 6.308], ["Ru", 6.802, 3.67, 6.435], ["Ru", 5.191, 1.578, 6.545], ["Ru", 7.889, 1.411, 6.719], ["Ru", 6.677, 9.742, 6.825], ["Ru", 7.744, 7.307, 6.98], ["Ru", 9.349, 9.486, 7.063], ["Ru", 0.657, 7.066, 7.216], ["Ru", 8.98, 4.98, 7.311], ["Ru", 0.521, 2.55, 7.472], ["Ru", 1.868, 4.777, 7.684], ["Ru", 1.519, 0.196, 7.758], ["O", 4.023, 2.68, 7.767], ["O", 4.937, 0.087, 7.951], ["O", 7.63, 0.008, 8.126], ["Ru", 6.438, 5.267, 8.204], ["Ru", 3.929, 9.248, 8.486], ["Ru", 8.124, 3.237, 8.832], ["Ru", 1.46, 8.652, 8.904], ["Ru", 5.663, 2.769, 8.968], ["O", 3.463, 5.026, 9.009], ["Ru", 5.953, 7.608, 9.055], ["Ru", 8.557, 7.982, 9.204], ["Ru", 2.702, 2.136, 9.204], ["Ru", 3.232, 6.939, 9.441], ["Ru", 0.26, 1.545, 9.703], ["Ru", 0.596, 6.18, 9.749], ["Ru", 7.377, 0.966, 9.907], ["Ru", 4.794, 0.412, 9.99], ["Ru", 7.891, 5.601, 10.147], ["Ru", 5.128, 4.993, 10.322], ["Ru", 2.523, 10.501, 10.343], ["Ru", 2.426, 4.381, 10.59], ["Ru", 9.647, 9.868, 10.608], ["Ru", 7.003, 9.238, 10.838], ["Ru", 9.64, 3.854, 10.906], ["Ru", 4.412, 8.622, 11.001], ["Ru", 6.999, 3.22, 11.146], ["Ru", 4.379, 2.628, 11.333], ["Ru", 1.789, 8.015, 11.353], ["Ru", 1.787, 2.038, 11.653], ["Ru", 8.901, 7.449, 11.68], ["Ru", 6.255, 6.844, 11.788], ["Ru", 8.857, 1.429, 11.969], ["Ru", 3.632, 6.277, 12.086], ["Ru", 6.233, 0.824, 12.169], ["Ru", 1.027, 5.671, 12.395], ["Ru", 3.654, 0.227, 12.431], ["Ru", 8.13, 5.05, 12.654], ["Ru", 1.393, 10.27, 12.691], ["Ru", 5.499, 4.46, 12.865], ["Ru", 8.504, 9.69, 12.977], ["Ru", 2.894, 3.884, 13.158], ["Ru", 5.878, 9.079, 13.195], ["Ru", 0.266, 3.287, 13.445], ["Ru", 3.286, 8.494, 13.45], ["Ru", 7.365, 2.684, 13.715], ["Ru", 0.654, 7.897, 13.741], ["Ru", 4.751, 2.092, 13.925], ["Ru", 7.741, 7.291, 13.985], ["Ru", 2.149, 1.493, 14.216], ["Ru", 5.135, 6.701, 14.227], ["Ru", 9.265, 0.892, 14.47], ["Ru", 2.519, 6.109, 14.513], ["Ru", 6.636, 0.294, 14.722], ["Ru", 9.633, 5.528, 14.777], ["Ru", 4.38, 10.335, 14.978], ["Ru", 6.994, 4.932, 15.039], ["Ru", 1.777, 9.75, 15.259], ["Ru", 4.389, 4.336, 15.302], ["Ru", 8.881, 9.15, 15.511], ["Ru", 1.77, 3.735, 15.547]], "upper_crystal": {"fills_the_heights_above_A": 15.664, "vectors_A": [[-9.7382, 0.0, 0.0], [-0.3638, -10.6345, 0.0], [-2.6212, -0.5951, 0.2604]], "atoms_A": [["Ru", 1.766, 3.736, 15.555], ["Ru", 2.143, 1.494, 14.21]]}}, "notes_on_the_results": {"doubts": ["The host has changed its form, which the added resistance includes. With the guests taken out again, r²SCAN relaxes it to 0.76 eV a repeat above the clean form, where it has 0.767 fΩ m² against the clean form's 0.814.", "Fewer than two of the independent searches ended on a form that r²SCAN puts within 0.03 J/m² of this one, so a lower one may well exist."]}, "run_times": ["search for the boundary's low forms, on the learned potentials NEP89, PET-MAD-XS and PET-MAD, 3 runs: 3,816 to 3,830 s each on 32 vCPUs (AMD EPYC, Intel Xeon).", "anneals by molecular dynamics, and relaxations with a learned potential, and not DFT (240 atoms): 269 s on one shared H100.", "r²SCAN relaxation of a form of the boundary, in our DFT code, 12 runs (240 atoms): 19 to 34 s each on one H100.", "r²SCAN single points of the grains' perfect crystals, in our DFT code, 2 runs (2 atoms): 8 to 21 s each on one H200.", "r²SCAN relaxation of the clean boundary, in our DFT code (232 atoms): 12 s on one H200.", "relaxations of the guest in the perfect crystal's holes, on the learned potential PET-MAD (145 atoms): 95 s on 16 vCPUs (Intel Xeon).", "r²SCAN relaxation of the guest in the perfect crystal, in our DFT code, 3 runs (144 to 145 atoms): 184 to 344 s each on 16 vCPUs (AMD EPYC).", "r²SCAN single point of the perfect supercell, in our DFT code (144 atoms): 56 s on 16 vCPUs (AMD EPYC).", "r²SCAN single point of the guest in the perfect crystal, in our DFT code (145 atoms): 90 s on one H200.", "r²SCAN single point of the perfect supercell, in our DFT code (144 atoms): 72 s on one H200.", "PBEsol relaxation of the bulk, in our DFT code (2 atoms): 8 s on 16 vCPUs (AMD EPYC).", "PBEsol single point of the guest in the perfect crystal, in our DFT code (145 atoms): 56 s on one H200.", "PBEsol single point of the perfect supercell, in our DFT code (144 atoms): 40 s on one H200.", "RPBE relaxation of the bulk, in our DFT code (2 atoms): 9 s on 16 vCPUs (AMD EPYC).", "RPBE single point of the guest in the perfect crystal, in our DFT code (145 atoms): 57 s on one H200.", "RPBE single point of the perfect supercell, in our DFT code (144 atoms): 44 s on one H200.", "r²SCAN single point of the bicrystal with its guests, in our DFT code (240 atoms): 222 s on one H100.", "PBEsol single point of the bicrystal with its guests, in our DFT code (240 atoms): 94 s on one H100.", "PBEsol single points of the grains' perfect crystals, in our DFT code (2 atoms): 9 s on one H200.", "RPBE single point of the bicrystal with its guests, in our DFT code (240 atoms): 53 s on one H100.", "RPBE single points of the grains' perfect crystals, in our DFT code (2 atoms): 10 s on one H200.", "r²SCAN single point of the bicrystal, in our DFT code (232 atoms): 176 s on one H200.", "PBEsol single point of the bicrystal, in our DFT code (232 atoms): 81 s on one H200.", "RPBE single point of the bicrystal, in our DFT code (232 atoms): 50 s on one H200.", "r²SCAN transmission in our DFT code, 2 runs (349 to 353 atoms): 379 to 388 s each on one H100.", "PBEsol transmission in our DFT code (353 atoms): 354 s on one H100.", "LAK transmission in our DFT code (353 atoms): 436 s on one H100.", "r²SCAN transmission in our DFT code (349 atoms): 325 s on one H200.", "PBEsol transmission in our DFT code (349 atoms): 302 s on one H200.", "LAK transmission in our DFT code (349 atoms): 375 s on one H200.", "r²SCAN relaxation of the boundary with its guests taken out again, in our DFT code (232 atoms): 22 s on one H100."]}